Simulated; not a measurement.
{"formula": "Ru7IrO16", "space_group": "Immm", "property": "core-level shift in X-ray photoemission", "of": {"line": "O 1s", "reference": "IrO₂, in space group 136"}, "method": {"name": "r²SCAN without spin–orbit coupling, with a core electron lifted to the Fermi level on one atom in a supercell of 96 atoms, and the valence electrons relaxed (ΔSCF). Our own script subtracts the reference crystal's result", "program": "VASP 6.6.1", "known_error": "Our only tests on magnets were ten lines of Fe, Co, Ni, NiO, Co₃Sn₂S₂, CuBi₂O₄ and VN (to which r²SCAN gives moments), of which divalent Cu's lay 1.5 eV below the measured one, and the others from 0.7 below to 0.4 above, while in ionic oxides without moments most lines were about 1 eV too high."}, "notes": ["The spins were started in the crystal's ferrimagnetic order. The reference, IrO₂, is calculated with no moments allowed, so any shift includes what the moments themselves do.", "The sites of O are numbered as the structure lists them, and a value without a site is the mean over its atoms.", "A positive shift is a higher binding energy than the reference's. The initial-state part is from the level's depth in the ground state, and the screening part is positive where the hole is screened less well than in the reference. Satellites, vibrations and surfaces are left out.", "The level's depth is from the crystal's own cell, and the screening part from two runs of the supercell with the same settings, with the hole and without. There the hole's atom is a species of its own, and the others may have softer PAW files.", "The reference was calculated at its measured structure.", "The remaining notes are on the crystal's structure and ground state.", "Without a U, r²SCAN can turn an insulating oxide or halide with moments into a metal.", "The magnetic orders were compared without spin–orbit coupling, which is strong on Ru, and can change which is lowest.", "r²SCAN can give a metal moments that are too large, or that the real one lacks, and can choose the wrong order."], "caution": "Some of these results are doubtful; see the notes after them.", "structure": {"cell": {"a": 6.351, "b": 6.353, "c": 12.48}, "sites": [["Ru", "2a", 0, 0, 0], ["Ru", "4i", 0, 0, 0.2495], ["Ru", "4j", 0.5, 0, 0.1246], ["Ru", "4j", 0.5, 0, 0.3746], ["Ir", "2c", 0.5, 0.5, 0], ["O", "4e", 0.3042, 0, 0], ["O", "4f", 0.1944, 0.5, 0], ["O", "8l", 0, 0.1956, 0.1251], ["O", "8l", 0, 0.1943, 0.3746], ["O", "8m", 0.3055, 0, 0.2497]], "relaxed_in": "r²SCAN", "starting_structure": "an ordered model of a disordered alloy, made by putting other elements into a structure from the Materials Project or the Crystallography Open Database and relaxing it with the learned potential PET-OMat"}, "values": {"binding_energy_from_the_fermi_level_eV": 529.34, "binding_energy_shift_eV": -0.66, "initial_state_part_eV": -0.6, "screening_part_eV": -0.05, "binding_energy_from_the_fermi_level_by_site_eV": {"O1": 529.29, "O2": 529.44, "O3": 529.26, "O4": 529.5, "O5": 529.25}, "binding_energy_shift_by_site_eV": {"O1": -0.71, "O2": -0.56, "O3": -0.74, "O4": -0.5, "O5": -0.75}, "initial_state_part_by_site_eV": {"O1": -0.65, "O2": -0.46, "O3": -0.69, "O4": -0.48, "O5": -0.68}, "screening_part_by_site_eV": {"O1": -0.05, "O2": -0.09, "O3": -0.04, "O4": -0.03, "O5": -0.07}, "counted_from": "the Fermi level", "reference_counted_from": "the Fermi level"}, "ground_state": {"method": "r²SCAN", "program": "our DFT code", "energy_above_hull_meV_per_atom": 0, "magnetic_order": "ferrimagnetic"}, "notes_on_the_results": {"notes": ["A magnetic oxide or halide that has no gap here may be a false metal, whose orbitals can rearrange throughout the supercell once the hole lowers the symmetry, and so make the hole too cheap. A cell of 48 atoms gives the same cost within 0.1 eV, which shows no sign of such a rearrangement. It doesn't tell whether the real crystal has a gap."]}, "run_times": {"this_property": ["VASP, r²SCAN ground state with its core levels, 2 runs: 61 s (6 atoms, 1,408 k-points) and 22 min (24 atoms, 360 k-points, spin-polarised) on 16 vCPUs (AMD EPYC).", "VASP, r²SCAN ΔSCF core-level binding energy from a ground state and a core-hole run, 11 runs: from 15 min (48 atoms, 75 k-points) to 48 min (96 atoms, 32 k-points, spin-polarised) on 16 vCPUs, summing to 5.9 h.", "Together these used 100 vCPU-hours.", "Its runs, timed or not, include those on its reference."]}}